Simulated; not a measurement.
{"formula": "Cs2GeOSeS", "space_group": "C2/m", "property": "spin–orbit splittings at the band edges", "method": {"name": "r²SCAN with spin–orbit coupling", "program": "dft", "known_error": "In our tests on 11 semiconductors with no atom heavier than tellurium, r²SCAN's split-off energies were typically 5% under the measured ones (in Carrier and Wei, arXiv:cond-mat/0403409), while its gaps are usually too narrow, and its spin splittings have had only one test against measurement (Sakano et al., arXiv:1205.3005)."}, "notes": ["The bands, and so the gap, were made self-consistent with spin–orbit coupling, with no atom moved.", "The crystal has an inversion, which with time reversal keeps every level twofold, so no band's spins are split.", "The remaining notes are on the crystal's structure and ground state.", "The gap in r²SCAN+rVV10 is typically 20 to 30% too narrow, by our tests."], "structure": {"cell": {"a": 14.489, "b": 7.071, "c": 10.022, "beta": 131.46}, "sites": [["Cs", "4i", 0.0652, 0, 0.2963], ["Cs", "4i", 0.3079, 0, 0.2044], ["Ge", "4i", 0.3936, 0, 0.8321], ["O", "4g", 0, 0.3195, 0], ["Se", "4i", 0.2071, 0, 0.7611], ["S", "4i", 0.3891, 0, 0.6132]], "relaxed_in": "r²SCAN+rVV10", "starting_structure": "a calculated one from the Open Quantum Materials Database"}, "values": {"r²SCAN_gap_without_the_coupling_eV": 3.02, "r²SCAN_gap_with_the_coupling_eV": 3.01, "valence_top_at": "Γ", "conduction_bottom_at": "Γ", "valence_spin_splitting_meV": 0, "valence_spin_splitting_coefficient_α_eV_Å": 0, "conduction_spin_splitting_meV": 0, "conduction_spin_splitting_coefficient_α_eV_Å": 0}, "ground_state": {"method": "r²SCAN+rVV10", "program": "dft", "energy_above_hull_meV_per_atom": 16, "magnetic_order": "none"}, "notes_on_the_results": {"notes": ["Without the coupling, neither edge is a threefold level that lies clear of the other bands, so no split-off energy is given."]}, "run_times": {"this_property": ["r²SCAN single point, 2 runs (12 atoms): 12 s (36 k-points) and 22 s (108 k-points) on 4 vCPUs.", "r²SCAN single point with band energies (12 atoms, 36 k-points, bands at 61 k-points): 10 s on 16 vCPUs (AMD EPYC).", "r²SCAN single point with band energies (12 atoms, 36 k-points, bands at 5 k-points): 10 s on 4 vCPUs (AMD EPYC).", "r²SCAN+SOC single point with band energies (12 atoms, 36 k-points, with a search for the band edges over many further k-points): 14 s on 16 vCPUs (AMD EPYC).", "Together these used 9.3 vCPU-minutes."]}}